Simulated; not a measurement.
{"formula": "Cr3Pt12In", "space_group": "P4/mmm", "property": "magnetic ground state among collinear orders", "method": {"name": "r²SCAN", "program": "dft", "known_error": "On metals of V to Ni other than oxides and halides in our tests, it told rightly whether a magnet has a net moment or is an antiferromagnet in 82 of 96, made strong magnets' net moments 14% too large on average, and gave moments to 13 of 22 that have no magnetic order. Its competing phases and elements may have used any of our builds. Put on one zero, their energies agreed within 0.13 meV per atom in nine of ten, but about one magnetic run in fifty ended in another state."}, "notes": ["The moments are spins alone, and a site's is that within a sphere whose radius is about 0.4 of its atom's shortest bond.", "A label such as Cr1 counts that element's sites, in the structure's order.", "The values with spin–orbit coupling rest on a further run, with no atom moved and the spins started along c. All the others leave it out.", "r²SCAN puts the magnetic metals Cr, Fe and Co too low in energy beside many of their compounds, so one that has been made can seem unstable, most of all where that element is among its competing phases.", "Plain r²SCAN's moments in the antiferromagnetic metals that we tested were about right where the measured ones are large, but 1 to 2 μB too high where those are about 2 μB or less. Plain r²SCAN also gives moments, small or large, to many metals that have no magnetic order."], "caution": "Some of these results are doubtful; see the notes after them.", "structure": {"cell": {"a": 3.93, "c": 15.714}, "sites": [["Cr", "1a", 0, 0, 0], ["Cr", "2g", 0, 0, 0.2457], ["Pt", "1c", 0.5, 0.5, 0], ["Pt", "1d", 0.5, 0.5, 0.5], ["Pt", "2h", 0.5, 0.5, 0.2456], ["Pt", "4i", 0, 0.5, 0.123], ["Pt", "4i", 0, 0.5, 0.3676], ["In", "1b", 0, 0, 0.5]], "relaxed_in": "r²SCAN", "starting_structure": "a guess, made by putting other elements into a known structure and scaling its cell"}, "values": {"magnetic_order": "antiferromagnetic", "kind_of_order_is_decided_in_this_method": true, "net_moment_μB_per_formula_unit": 0.0, "site_moments_μB": {"Cr1": [3.17, -3.17], "Cr2": [3.11, -3.11], "Pt2": [0.03, -0.03, 0.0], "Pt4": [0.04, -0.04, 0.0]}, "with_spin_orbit": {"sizes_of_spin_moments_μB": {"Cr": 3.12}}, "without_it_on_the_same_k_points": {"sizes_of_spin_moments_μB": {"Cr": 3.13}}, "list_of_orders": [{"order": "the ground state's order (spins opposed in none of the Cr1–Cr2 pairs at 3.86 Å, 1/4 of the Cr1–Cr1 pairs at 3.93 Å and none of the Cr2–Cr2 pairs at 8.00 Å)", "energy_meV_per_magnetic_atom": -4.0}, {"order": "parallel spins", "energy_meV_per_magnetic_atom": 0}, {"order": "spins opposed in none of the Cr1–Cr2 pairs at 3.86 Å, none of the Cr1–Cr1 pairs at 3.93 Å and all of the Cr2–Cr2 pairs at 8.00 Å", "energy_meV_per_magnetic_atom": 3.2}, {"order": "spins opposed in all of the Cr1–Cr2 pairs at 3.86 Å, all of the Cr1–Cr1 pairs at 3.93 Å and none of the Cr2–Cr2 pairs at 8.00 Å", "energy_meV_per_magnetic_atom": 24}]}, "ground_state": {"method": "r²SCAN", "program": "dft", "energy_above_hull_meV_per_atom": 2}, "notes_on_the_results": {"notes": ["By their coarse meshes of k-points, the list's energies can be several meV off.", "Spins are parallel out to 3.86 Å, and opposed in 1/4 of the Cr1–Cr1 pairs at 3.93 Å and in 1/4 of the Cr2–Cr2 pairs at 3.93 Å. The spins form (100) layers 3.9 Å apart, two up and two down.", "This is the lowest state found from 15 collinear starts. The list's distances and energies, per Cr, are from rougher runs with fewer k-points, on the structure relaxed from parallel spins. With the two compared states relaxed and with the full k-points, this state lies 6.0 meV per Cr below parallel spins. The list leaves out further states, from +20 up.", "In its magnetic order, a distortion shifts atoms by up to 0.04 Å, which is averaged out in the structure that is given."]}}